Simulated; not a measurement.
{"formula": "Hf2FeCoIr2Ga2", "space_group": "P-4m2", "property": "relaxed structure and formation energy", "method": {"name": "r²SCAN", "program": "dft", "known_error": "On magnetic metals in our tests, it missed measured formation enthalpies by 0.08 eV per atom and volumes by 2% on average. Its competing phases and elements may have used any of our builds. Put on one zero, their energies agreed within 0.13 meV per atom in nine of ten, but about one magnetic run in fifty ended in another state."}, "notes": ["A learned potential took the relaxation's first steps, and DFT finished it. No distortion of lower symmetry was looked for, except any that an order of spins or orbitals brings, so the crystal may be unstable against one.", "The values with spin–orbit coupling rest on a further run, with no atom moved and the spins started along c. All the others leave it out.", "The hull is built from a list of measured and predicted phases of these elements, in the same method. Most of those were relaxed by a learned potential and then loosely by DFT, which in a few left the potential's cell as it was.", "In our tests the cohesive energies of 22 transition metals missed by 0.4 eV per atom on average, and a compound carries its elements' errors in proportion.", "The states at the Fermi level are averaged over about 0.1 eV.", "A label such as Ir1 counts that element's sites, in the structure's order.", "Our list of phases has no other structure of this formula, so none was compared.", "r²SCAN puts the magnetic metals Cr, Fe and Co too low in energy beside many of their compounds, so one that has been made can seem unstable, most of all where that element is among its competing phases. In our tests, the formation energies of CoSb, Co₂P, Zr₂Co, HfCo₂, FeGe, FeSi and Cr₃Si lay about 0.1 to 0.2 eV per atom above measured ones, but those of Pt's alloys with Cr or Fe (CrPt₃, FePt, FePt₃ and Fe₃Pt) lay about as far below.", "r²SCAN can give a metal moments that are too large, or that the real one lacks, and can choose the wrong order."], "structure": {"cell": {"a": 4.391, "c": 6.151}, "sites": [["Hf", "2g", 0, 0.5, 0.2495], ["Fe", "1a", 0, 0, 0], ["Co", "1c", 0.5, 0.5, 0.5], ["Ir", "1b", 0.5, 0.5, 0], ["Ir", "1d", 0, 0, 0.5], ["Ga", "2g", 0, 0.5, 0.7513]], "relaxed_in": "r²SCAN", "before_relaxation": {"source": "a calculated one from the Open Quantum Materials Database", "space_group": "P-4m2", "cell": {"a": 4.381, "c": 6.195}, "sites": [["Hf", "2g", 0, 0.5, 0.2496], ["Fe", "1a", 0, 0, 0], ["Co", "1c", 0.5, 0.5, 0.5], ["Ir", "1b", 0.5, 0.5, 0], ["Ir", "1d", 0, 0, 0.5], ["Ga", "2g", 0, 0.5, 0.7501]]}}, "values": {"formation_energy_eV_per_atom": -0.62, "energy_above_hull_meV_per_atom": 128, "cohesive_energy_eV_per_atom": 5.87, "band_gap_eV": 0.0, "states_at_fermi_level_per_eV_per_atom": 0.3, "unenhanced_sommerfeld_coefficient_mJ_per_K2_per_mol_of_atoms": 0.7, "density_g_per_cm3": 13.94, "volume_Å3_per_atom": 14.83, "magnetic_order": "antiferromagnetic", "kind_of_order_is_decided_in_this_method": true, "net_moment_μB_per_formula_unit": 0.0, "formation_energy_with_spin_orbit_eV_per_atom": -0.62, "band_gap_with_spin_orbit_eV": 0.0, "states_at_fermi_level_with_spin_orbit_per_eV_per_atom": 0.32, "dimensions_of_bonding": 3, "is_polar": false, "nearest_neighbours_Å": {"Fe–Ga": 2.68, "Hf–Co": 2.68, "Hf–Fe": 2.68, "Hf–Ir": 2.68, "Ir–Ga": 2.68}, "neighbours": {"Hf": "2 Fe at 2.68 Å, 4 Ir at 2.68 Å, 2 Co at 2.68 Å and 6 Ga (1 at 3.06, 1 at 3.09 and 4 at 3.11 Å)", "Fe": "4 Ga at 2.68 Å, 4 Hf at 2.68 Å and 6 Ir (2 at 3.08 and 4 at 3.11 Å)", "Co": "4 Hf at 2.68 Å, 4 Ga at 2.69 Å and 6 Ir (2 at 3.08 and 4 at 3.11 Å)", "Ir1": "4 Ga at 2.68 Å, 4 Hf at 2.68 Å, 2 Co at 3.08 Å and 4 Fe at 3.11 Å", "Ir2": "4 Hf at 2.68 Å, 4 Ga at 2.69 Å, 2 Fe at 3.08 Å and 4 Co at 3.11 Å", "Ga": "2 Fe at 2.68 Å, 4 Ir (2 at 2.68 and 2 at 2.69 Å), 2 Co at 2.69 Å and 6 Hf (1 at 3.06, 1 at 3.09 and 4 at 3.11 Å)"}, "lowest_mixture_of_other_formulas": [{"formula": "HfIrGa", "space_group": "P-62m", "share_of_atoms": 0.75, "formation_energy_eV_per_atom": -0.924, "structure_is_by_analogy": true}, {"formula": "FeCo", "space_group": "Pm-3m", "share_of_atoms": 0.25, "formation_energy_eV_per_atom": -0.219, "structure_is_from": "the Materials Project"}], "energy_above_that_mixture_meV_per_atom": 128}, "notes_on_the_results": {"notes": ["The formation energy is relative to hcp Hf, ferromagnetic bcc Fe, ferromagnetic fcc Co (lower in r²SCAN than its usual form), fcc Ir and α-Ga.", "Its electrons could fill whole bands, but these overlap the next by at least 0.85 eV."]}, "run_times": {"relaxation_and_ground_state": ["The learned potential PET-OMat, first guess at the structure, which DFT may not use (8 atoms): 7 s on 4 vCPUs (AMD EPYC).", "r²SCAN single point, 5 runs (8 atoms, spin-polarised): from 49 s (256 k-points, light settings) to 4.6 min (768 k-points) on 4 vCPUs (Intel Xeon), summing to 12 min.", "r²SCAN single point (16 atoms, 128 k-points, spin-polarised, light settings): 72 s on 16 vCPUs (AMD EPYC).", "r²SCAN relaxation, 4 runs (spin-polarised): from 30 s (8 atoms, 360 k-points, 6 steps) to 2.8 min (16 atoms, 144 k-points, 8 steps) on 16 vCPUs, summing to 8.0 min.", "r²SCAN single point, 5 runs (8 atoms): from 15 s (256 k-points, light settings) to 85 s (768 k-points, spin-polarised) on 4 vCPUs (Intel Xeon), summing to 4.7 min.", "r²SCAN single point, 12 runs (spin-polarised): from 16 s (16 atoms, 128 k-points, light settings) to 1.9 min (32 atoms, 192 k-points) on 16 vCPUs (AMD EPYC), summing to 7.7 min.", "r²SCAN relaxation, 3 runs (8 atoms, spin-polarised): from 90 s (768 k-points, 4 steps) to 8.1 min (256 k-points, 9 steps) on 16 vCPUs (AMD EPYC), summing to 13 min.", "r²SCAN relaxation, with its SCF unconverged (8 atoms, 256 k-points, spin-polarised, 1 step): 2.2 min on 16 vCPUs (AMD EPYC).", "r²SCAN single point with band energies (32 atoms, 192 k-points, bands at 70 k-points, spin-polarised): 3.7 min on 16 vCPUs (AMD EPYC).", "r²SCAN single point with density of states (32 atoms, 75 k-points, 600-point k-mesh for the density of states, spin-polarised): 2.0 min on 16 vCPUs (AMD EPYC).", "r²SCAN+SOC single point with density of states (32 atoms, 75 k-points, 600-point k-mesh for the density of states): 16 min on 16 vCPUs (Intel Xeon).", "Together these used 15 vCPU-hours."]}}